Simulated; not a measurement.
{"title": "Selective deposition: Ru(tmm)(CO)₃ [tricarbonyl(trimethylenemethane)ruthenium] on a layer of the inhibitor BuPO₃H₂ [butylphosphonic acid] on methylated amorphous SiO₂ (a model of SiOCH), with 2.8 Si–CH₃ and 1.4 OH per nm²", "layer": {"each_molecule_binds_by": "BuPO₃H₂ + OH* → PC₄H₁₀O₃* + H₂O", "molecules_in_the_full_cell": 1, "molecules_per_nm2": 0.7, "note": "The layer is taken as given here, whether or not it would form and last at a process's temperature."}, "notation": "A star marks what is bound to the surface, and an inhibitor's group is written as its formula in square brackets.", "series": [{"series": "Selective deposition: Ru(tmm)(CO)₃ [tricarbonyl(trimethylenemethane)ruthenium] on a layer of BuPO₃H₂ [butylphosphonic acid] on each surface", "what_changes": "the surface"}, {"series": "Selective deposition: each precursor on a layer of BuPO₃H₂ [butylphosphonic acid] on methylated amorphous SiO₂ (a model of SiOCH), with 2.8 Si–CH₃ and 1.4 OH per nm²", "what_changes": "the precursor"}, {"series": "Selective deposition: Ru(tmm)(CO)₃ [tricarbonyl(trimethylenemethane)ruthenium] on a layer of each inhibitor on methylated amorphous SiO₂ (a model of SiOCH), with 2.8 Si–CH₃ and 1.4 OH per nm²", "what_changes": "the inhibitor"}], "method": {"slab": "The slab was cut from a glass that the learned potential PET-MAD-S 1.6 quenched from the melt, and that r²SCAN+rVV10 relaxed to zero stress. Its lower part is held, and the cut bonds there are capped with H or OH. That potential chose which silanols to condense, and CH₃ then took the place of four of the six OH that were left. One OH lies in the open, and the other is sheltered, on a Si that also bears a CH₃. r²SCAN+rVV10 relaxed that, and found none of a learned potential's annealed forms lower. Learned potentials proposed the layer's packing. For this record DFT relaxed all but the 34 held atoms of the slab's 125 (Si₂₉PC₈H₂₉O₅₈), in a periodic cell of 12.05 by 12.04 Å at 91° (1.45 nm²) that is 27.5 Å high.", "dft": "Plane-wave PAW DFT, with a cutoff of 540 eV (around which the plane waves fade out), the Γ point alone, Gaussian smearing of 0.01 eV and a dipole correction. Each gas is one molecule in a box, at the same cutoff. Structures were converged on r²SCAN+rVV10's own forces, to 0.05 eV/Å, or at worst 0.1, unless a doubt says otherwise, by our optimiser, in which a learned potential only chooses the next point. Each energy is then a single point with a search for lower electronic states, magnetic ones included. The values in HSE06-D3(BJ), optB88-vdW, rev-vdW-DF2 and ωB97M-V are such single points on r²SCAN+rVV10's structures, and not those methods' own minima or saddles.", "search": "The structures were proposed by the potential PET-MAD (PET-MAD-S 1.6, learned from r²SCAN without spin), with D3(BJ) added. For binding, the whole precursor was dropped on the layer from up to 32 starts, and the lowest were briefly annealed with the layer. A reaction's own start counts as bound too, unless the potential's way in to it has a hump that would hinder it. A lower start behind such a hump is noted, or listed as a reaction if it binds by over 1.8 eV. Each search's energies count from the lowest, in DFT, of a few forms of the layer alone, among them any lower one that it had itself made. These reactions were searched, unless a note says otherwise: the sort that is fastest on the clean face and up to two others, at the roomiest places that the layer leaves, and the likeliest of a few sorts of attack on the inhibitor. For each, the precursor was lowered into the layer from up to 32 starts, held with its bonds half made, and annealed. The lowest structures were climbed to saddles, or scanned along those bonds. Where the top was low, the precursor was also drawn back out by stages, to look for a higher point on its way in. DFT then converged the best path's top and its products, but didn't follow the path between them. A saddle has a negative curvature in DFT along the reacting bonds, and may have soft unstable motions besides. Where none was reached, the top is a structure that springs held, without the springs' energy, which can lie above or below the true saddle. Where the way in has a top too, the values are for the one whose free energy at 500 K is estimated to be higher, and each rate takes whichever is higher by its own method and temperature. A second learned potential also annealed some of the best structures, and its structure is used where DFT found that clearly lower. A lower pose or path, or another reaction altogether, may exist.", "states": "All of these are r²SCAN+rVV10's, unless a key names another method. An atom's number is its place in the cell, and a bonded neighbour is any atom within about 1.3 times the sum of the covalent radii, which at a saddle can be a mere contact. Energies count from the surface before the step, with any arriving gas far away. A slab's gap and edges are those of the whole thin slab at its k-points, surface states and underside included, so they aren't the material's own. The dipole is the whole cell's, and is positive where its positive end is on top. The room above a site is the mean distance to the inhibitors' nearest heavy atom from points 1.5, 3 and 4.5 Å above it, each counted up to 6 Å. Positions are those of the precursor and the atoms that hold it, with the vacuum along +z.", "rates": "Rates are by transition-state theory, from each named method's energies on r²SCAN+rVV10's structures, with a value for each temperature. The spread is the range of the methods' logarithms. rev-vdW-DF2 and optB88-vdW are close kin, so their agreement shows little. Gases are ideal, with their translation, rigid rotation, symmetry number and spin. Estimated vibrations come from a rule of ours, which turns a gas's rigid motions into soft vibrations and is fitted to calculated ones, so their prefactors are only typical ones. On 919 calculated states, most of them outside that fit, it misses the free energy's thermal part by 12% on average (about 13-fold in a rate at 280 °C), and by far more with bulky ligands, so it's shifted to match a like calculated state where there is one. For a bulky precursor that is bonded or reacting on an insulator's layer, that shift instead comes from fits of ours to how tightly its structure is held, made on about 4,000 calculated states. With each face left out in turn, they miss those states' thermal part by 5% on average (about threefold in a rate at 250 °C). They're less sure in the most crowded states, and at a top that is no saddle. Every site is taken to cover 0.2 nm², to match the calculated one, to ignore its neighbours and to trap each molecule that strikes it while it's empty. Desorption follows from that by detailed balance. “At once” marks a constant over kT/h, about 10¹³ s⁻¹, where this theory fails and no spread is given. A reaction's rate is how fast an unreacted site is converted for good, if that were its only reaction. A product can fall back until its by-product leaves, or until a further step uses it up, which is assumed to take a second. Only the time that a site spends unreacted is counted, so a rate can exceed that step's. The rate includes the wait for a molecule, so it can't exceed the collisions, and methods that all reach that limit may still differ on the barrier. Tunnelling, other conformers and a weakly bound molecule's free gliding are left out, so the spread isn't the whole error. These are single steps on an ideal face, and not rates of growth."}, "known_errors": ["This method's transition states missed our check against measurements: r²SCAN+rVV10 put 18 of 19, mostly of small molecules on silicon and metals, lower against the gas than experiments do, and was off by 0.38 eV on average (76% of their mean size, or 3.7 decades in a rate at 250 °C), and rev-vdW-DF2 by 0.30 eV (59%). A second check judged r²SCAN+rVV10's mean errors by pass marks that we fixed beforehand. Its measurements are mostly of small molecules, and its desorptions mostly of weakly bound ones, near 200 K. The 55 free-energy barriers to desorption from metals were 22% off, mostly too high, which passes, but is no better than guessing one value for all (rev-vdW-DF2 was 30% off, mostly too low, and misses). Without Au and Ag r²SCAN+rVV10's error is 32%, which would miss. The 31 on bare oxides and graphite were 18% off, which passes (rev-vdW-DF2 was 29% off, and misses). The 20 prefactors of desorption were 1.5 decades off, mostly too high, which only just passes, but is no better than guessing one value for all. The 16 free-energy barriers to a first reaction on metals were 26% off, mostly too low, which misses (rev-vdW-DF2 was 26% off, mostly too low, and misses). The 14 free-energy barriers to a layer's decomposition on metals were 51% off, mostly too high, which misses, and is no better than guessing one value for all (rev-vdW-DF2 was 50% off, and misses). The worst was four times too high, in a perfect layer that left its fragments no free site, and 3 more layers gave no value. The 10 chances that a precursor reacts at a collision were 4.2 decades off, too high in 8, which misses, and is no better than guessing one value for all (rev-vdW-DF2 was 4.0 decades off, too high in 8, and misses). About half of those references are our estimates from the dose that saturates a face, whereas the calculation is for its best site. The 12 chances that H₂ or CH₄ reacts at a collision with a metal were 1.6 decades off, too high in 12, which passes (rev-vdW-DF2 was 1.0 decades off, too high in 10, and passes). The 43 full layers' densities were 27% off, which misses. On metals the outcome was right for 42 of 43 molecules that react on heating, and 18 of 27 that leave whole, which misses. Another 5 of its slowest cases hadn't ended. No rate was checked for a precursor of Mo, Ru or Hf, on a native oxide, or for any precursor on a layer.", "The layer is one packing in a small periodic cell, on an ideal slab, and a missing molecule repeats in every cell. A real layer has a range of gaps, and boundaries and dirt, and can spread aside to make room. A co-reactant can also change it, as by hydrolysing a silane's remaining ligands. So these numbers don't say whether a real film grows. No barrier in a layer has been checked against a measurement.", "Forty cases on layers were searched again, from another seed and with twice the effort. In r²SCAN+rVV10, 76 bound states moved by 0.06 eV on average (5% of the binding), and three were lower by 0.2 to 0.9 eV. 126 reactions' tops moved by 0.15 eV (13% of their mean distance from the gas's level): 12 were lower by 0.2 to 1.3 eV, and 14 higher by 0.2 to 1.0. So the fastest rate at 250 °C moved over a hundredfold on 17 of 75 faces. Both searches share their potentials and their rules for sites, and can miss the same path.", "Outside the rates, energies are electronic ones, extrapolated to no smearing, with no zero-point, thermal or entropy terms and no spin–orbit coupling. They hold for this slab and coverage, and the slab's size wasn't varied for this case.", "These are calculated steps on ideal slabs, and no forecast of whether or where a film grows, even where the methods agree. A rule that we built on such steps called 22 of 50 published cases of selective deposition rightly (44%), where always saying “no selectivity” gets 25.", "The SiOCH slab may not be in its lowest form. "], "doubts": ["This is one patch of 1.5 nm² of one glass, whose sites differ from each other and from other patches'. It has strained small rings, and hollows about 5 Å deep. Its methyls are all on top, where a real low-k film also has them inside, and often pores."], "on_the_full_layer": {"the_layer_alone": {"room_above_the_roomiest_site_Å": 5.7, "gap_eV": {"r²SCAN+rVV10": 5.95, "HSE06-D3(BJ)": 6.91}, "band_edges_from_the_vacuum_eV": {"r²SCAN+rVV10": {"highest_filled": -7.03, "lowest_empty": -1.08}, "HSE06-D3(BJ)": {"highest_filled": -7.78, "lowest_empty": -0.87}}, "dipole_e_Å": 0.14}, "binding": {"value": {"quantity": "adsorption energy of the whole precursor, which is negative where it binds", "eV": {"r²SCAN+rVV10": -0.6, "HSE06-D3(BJ)": -0.66, "optB88-vdW": -0.78, "rev-vdW-DF2": -0.51, "ωB97M-V": -0.65}, "agreement": "The slab's 5 methods with dispersion agree on the sign, and span 0.27 eV, or 45% of r²SCAN+rVV10's value."}, "held_by": "no bond or hydrogen bond, going by distances", "shortest_distances_Å": {"its H to the face's O": 2.39}, "height_of_its_Ru_above_the_undisturbed_layer's_highest_heavy_atom_Å": 0.7, "bader_charge_of_the_bound_molecule_e": -0.02}, "reactions": [{"sort": "addition of the face's O–H to its tmm ligand and its Ru", "equation": "O–H* + Ru(tmm)(CO)₃ → O–Ru(CO)₃(tmm·H)*"}, {"sort": "loss of its CO to the gas", "equation": "Ru(tmm)(CO)₃ → Ru(tmm)(CO)₂* + CO", "outcome": "DFT converged a saddle, which in the learned potential leads from the whole precursor to the products. On the way in between the inhibitors, the potential found no hump that lay above both its own top of the reaction and a level 1.1 eV under the gas.", "values": [{"quantity": "energy of the saddle, from the layer and the gas apart", "eV": {"r²SCAN+rVV10": 1.3, "HSE06-D3(BJ)": 1.24, "optB88-vdW": 1.01, "rev-vdW-DF2": 1.39, "ωB97M-V": 0.99}, "agreement": "The slab's 5 methods with dispersion agree on the sign, and span 0.40 eV, or 31% of r²SCAN+rVV10's value."}, {"quantity": "barrier, from the bound precursor to the saddle", "eV": {"r²SCAN+rVV10": 1.9, "HSE06-D3(BJ)": 1.9, "optB88-vdW": 1.79, "rev-vdW-DF2": 1.91, "ωB97M-V": 1.64}, "agreement": "The slab's 5 methods with dispersion span 0.27 eV, or 14% of r²SCAN+rVV10's value."}, {"quantity": "that top less the same reaction's on the clean face, each from its own reactants apart, in its own cell and at its own best site, which needn't be the same one", "eV": {"r²SCAN+rVV10": 0.1, "HSE06-D3(BJ)": 0.08, "optB88-vdW": 0.06, "rev-vdW-DF2": 0.18, "ωB97M-V": -0.12}, "agreement": "The slab's 5 methods with dispersion disagree on the sign, and span 0.30 eV, about a value near zero."}, {"quantity": "reaction energy with all the products on the surface, from the layer and the gas apart", "eV": {"r²SCAN+rVV10": 1.22, "HSE06-D3(BJ)": 1.15, "optB88-vdW": 0.95, "rev-vdW-DF2": 1.32, "ωB97M-V": 0.84}, "agreement": "The slab's 5 methods with dispersion agree on the sign, and span 0.48 eV, or 39% of r²SCAN+rVV10's value."}, {"quantity": "reaction energy with its last product in the gas, from the layer and the gas apart", "eV": {"r²SCAN+rVV10": 1.39, "HSE06-D3(BJ)": 1.35, "optB88-vdW": 1.18, "rev-vdW-DF2": 1.47, "ωB97M-V": 1.04}, "agreement": "The slab's 5 methods with dispersion agree on the sign, and span 0.43 eV, or 31% of r²SCAN+rVV10's value."}], "states": [{"state": "the reaction's top", "energy_eV": 1.3, "lengths_Å": {"Ru126–O76": 3.02, "Ru126–C137": 3.18}, "height_of_its_Ru_above_the_undisturbed_layer's_highest_heavy_atom_Å": 0.4, "bonded_neighbours_Å": {"O76": "Si67 1.61, Si69 1.63", "Ru126": "C139 1.88, C141 1.88, C128 2.07, C130 2.12, C129 2.26, C127 2.28", "C137": "O138 1.13"}, "bader_charges_e": {"O76": -1.67, "Ru126": 0.85, "C137": 1.18}, "gap_eV": {"r²SCAN+rVV10": 3.04, "HSE06-D3(BJ)": 3.97}, "dipole_e_Å": 0.19}, {"state": "the products on the surface", "energy_eV": 1.22, "lengths_Å": {"Ru126–O76": 2.52, "Ru126–C137": 5.94}, "height_of_its_Ru_above_the_undisturbed_layer's_highest_heavy_atom_Å": 0.0, "bonded_neighbours_Å": {"O76": "Si67 1.63, Si69 1.65", "Ru126": "C139 1.88, C141 1.88, C128 2.06, C130 2.13, C127 2.26, C129 2.27", "C137": "O138 1.13"}, "bader_charges_e": {"O76": -1.66, "Ru126": 0.86, "C137": 1.22}, "gap_eV": {"r²SCAN+rVV10": 3.53, "HSE06-D3(BJ)": 4.52}, "dipole_e_Å": -0.04}, {"state": "the surface without what leaves", "energy_eV": 1.39, "lengths_Å": {"Ru126–O76": 2.5}, "height_of_its_Ru_above_the_undisturbed_layer's_highest_heavy_atom_Å": 0.0, "bonded_neighbours_Å": {"O76": "Si67 1.63, Si69 1.65", "Ru126": "C139 1.87, C141 1.88, C128 2.06, C130 2.13, C127 2.26, C129 2.28"}, "bader_charges_e": {"O76": -1.66, "Ru126": 0.87}, "gap_eV": {"r²SCAN+rVV10": 3.56, "HSE06-D3(BJ)": 4.55}, "dipole_e_Å": -0.01}]}, {"sort": "an attack at a lone pair of the inhibitor's O", "equation": "[C₄H₁₀O₃P]* + Ru(tmm)(CO)₃ → [C₄H₁₀O₃P]Ru(tmm)(CO)₂* + CO", "outcome": "DFT converged a saddle. On the way in between the inhibitors, the potential found no hump that lay above both its own top of the reaction and a level 1.1 eV under the gas.", "doubts": ["Some of these results are doubtful; see the notes after them."], "values": [{"quantity": "energy of the saddle, from the layer and the gas apart", "eV": {"r²SCAN+rVV10": 1.33, "HSE06-D3(BJ)": 1.3, "optB88-vdW": 1.1, "rev-vdW-DF2": 1.32, "ωB97M-V": 1.27}, "agreement": "The slab's 5 methods with dispersion agree on the sign, and span 0.23 eV, or 17% of r²SCAN+rVV10's value."}, {"quantity": "barrier, from the bound precursor to the saddle", "eV": {"r²SCAN+rVV10": 1.93, "HSE06-D3(BJ)": 1.96, "optB88-vdW": 1.88, "rev-vdW-DF2": 1.83, "ωB97M-V": 1.91}, "agreement": "The slab's 5 methods with dispersion span 0.13 eV, or 7% of r²SCAN+rVV10's value."}, {"quantity": "reaction energy with all the products on the surface, from the layer and the gas apart", "eV": {"r²SCAN+rVV10": 1.05, "HSE06-D3(BJ)": 0.92, "optB88-vdW": 0.82, "rev-vdW-DF2": 1.08, "ωB97M-V": 0.77}, "agreement": "The slab's 5 methods with dispersion agree on the sign, and span 0.31 eV, or 30% of r²SCAN+rVV10's value."}, {"quantity": "reaction energy with its last product in the gas, from the layer and the gas apart", "eV": {"r²SCAN+rVV10": 1.11, "HSE06-D3(BJ)": 1.0, "optB88-vdW": 0.95, "rev-vdW-DF2": 1.14, "ωB97M-V": 0.8}, "agreement": "The slab's 5 methods with dispersion agree on the sign, and span 0.34 eV, or 31% of r²SCAN+rVV10's value."}], "states": [{"state": "the reaction's top", "energy_eV": 1.33, "lengths_Å": {"Ru126–O114": 2.65, "Ru126–C137": 2.56}, "height_of_its_Ru_above_the_undisturbed_layer's_highest_heavy_atom_Å": 1.0, "bonded_neighbours_Å": {"O114": "P112 1.47", "Ru126": "C141 1.88, C139 1.89, C128 2.07, C130 2.13, C127 2.27, C129 2.30", "C137": "O138 1.14"}, "bader_charges_e": {"O114": -1.51, "Ru126": 0.9, "C137": 1.06}, "gap_eV": {"r²SCAN+rVV10": 2.74, "HSE06-D3(BJ)": 3.62}, "dipole_e_Å": -0.67}, {"state": "the products on the surface", "energy_eV": 1.05, "lengths_Å": {"Ru126–O114": 2.22, "Ru126–C137": 5.66}, "height_of_its_Ru_above_the_undisturbed_layer's_highest_heavy_atom_Å": 0.6, "bonded_neighbours_Å": {"O114": "P112 1.47, Ru126 2.22", "Ru126": "C139 1.87, C141 1.88, C128 2.07, C130 2.15, C129 2.25, C127 2.27, O114 2.22", "C137": "O138 1.13"}, "bader_charges_e": {"O114": -1.51, "Ru126": 0.95, "C137": 1.21}, "gap_eV": {"r²SCAN+rVV10": 3.39, "HSE06-D3(BJ)": 4.18}, "dipole_e_Å": -0.77}, {"state": "the surface without what leaves", "energy_eV": 1.11, "lengths_Å": {"Ru126–O114": 2.23}, "height_of_its_Ru_above_the_undisturbed_layer's_highest_heavy_atom_Å": 0.7, "bonded_neighbours_Å": {"O114": "P112 1.47, Ru126 2.23", "Ru126": "C141 1.88, C139 1.88, C128 2.07, C130 2.15, C129 2.25, C127 2.27, O114 2.23"}, "bader_charges_e": {"O114": -1.51, "Ru126": 0.95}, "gap_eV": {"r²SCAN+rVV10": 3.56, "HSE06-D3(BJ)": 4.34}, "dipole_e_Å": -0.74}], "notes_on_the_results": {"doubts": ["Its saddle wasn't followed down to the reactants and the products."]}}], "rates": {"celsius": [150, 250, 350], "gas_pressure_Pa": 10, "log10_collisions_with_a_site_per_second": [4.2, 4.2, 4.1], "the_whole_molecule": {"vibrations": "estimated", "entropy_of_adsorption_J_per_mol_K_at_250_C_and_1_bar": -184, "desorption": {"log10_prefactor_per_second_at_250_C": 17.6, "arrhenius_activation_energy_eV_at_250_C": {"r²SCAN+rVV10": 0.49, "optB88-vdW": 0.67, "HSE06-D3(BJ)": 0.55, "ωB97M-V": 0.53}, "log10_rate_constant_per_second": {"r²SCAN+rVV10": [11.7, 12.8, "at once"], "rev-vdW-DF2": [12.8, "at once", "at once"], "optB88-vdW": [9.6, 11.1, 12.2], "HSE06-D3(BJ)": [11.0, 12.2, 13.1], "ωB97M-V": [11.2, 12.4, "at once"], "spread": [3.2, null, null]}}, "log10_share_of_sites_taken_if_it_did_not_react": {"r²SCAN+rVV10": [-7.5, -8.7, -9.4], "rev-vdW-DF2": [-8.6, -9.5, -10.2], "optB88-vdW": [-5.4, -7.0, -8.0], "HSE06-D3(BJ)": [-6.7, -8.1, -8.9], "ωB97M-V": [-6.9, -8.2, -9.1], "spread": [3.2, 2.5, 2.2]}}, "reactions": [{"equation": "O–H* + Ru(tmm)(CO)₃ → O–Ru(CO)₃(tmm·H)*"}, {"equation": "Ru(tmm)(CO)₃ → Ru(tmm)(CO)₂* + CO", "vibrations": "estimated", "over_its_transition_state_from_the_bound_molecule": {"log10_prefactor_per_second_at_250_C": 13.3, "arrhenius_activation_energy_eV_at_250_C": {"r²SCAN+rVV10": 1.87, "rev-vdW-DF2": 1.88, "optB88-vdW": 1.76, "HSE06-D3(BJ)": 1.87, "ωB97M-V": 1.61}, "log10_rate_constant_per_second": {"r²SCAN+rVV10": [-8.9, -4.7, -1.8], "rev-vdW-DF2": [-9.0, -4.8, -1.9], "optB88-vdW": [-7.6, -3.6, -0.9], "HSE06-D3(BJ)": [-9.0, -4.7, -1.8], "ωB97M-V": [-5.9, -2.2, 0.3], "spread": [3.1, 2.6, 2.2]}}, "log10_reverse_rate_constant_per_second": {"r²SCAN+rVV10": [9.9, 10.1, 10.3], "rev-vdW-DF2": [9.9, 10.2, 10.4], "optB88-vdW": [10.1, 10.3, 10.5], "HSE06-D3(BJ)": [9.8, 10.1, 10.3], "ωB97M-V": [8.9, 9.4, 9.7], "spread": [1.2, 0.9, 0.8]}, "desorption_of_its_by_product": {"log10_prefactor_per_second_at_250_C": 13.4, "arrhenius_activation_energy_eV_at_250_C": {"r²SCAN+rVV10": 0.14, "rev-vdW-DF2": 0.12, "optB88-vdW": 0.2, "HSE06-D3(BJ)": 0.16, "ωB97M-V": 0.17}, "log10_rate_constant_per_second": {"r²SCAN+rVV10": [11.7, 12.1, 12.3], "rev-vdW-DF2": [11.9, 12.2, 12.4], "optB88-vdW": [11.0, 11.5, 11.8], "HSE06-D3(BJ)": [11.5, 11.9, 12.1], "ωB97M-V": [11.4, 11.8, 12.1], "spread": [0.9, 0.7, 0.6]}}, "log10_chance_that_a_colliding_molecule_reacts_before_it_leaves": {"r²SCAN+rVV10": [-20.7, -17.5, -15.4], "rev-vdW-DF2": [-21.8, -18.5, -16.2], "optB88-vdW": [-17.3, -14.8, -13.1], "HSE06-D3(BJ)": [-20.0, -17.0, -14.9], "ωB97M-V": [-17.0, -14.6, -12.9], "spread": [4.8, 3.9, 3.3]}, "log10_rate_per_site_per_second_if_it_were_the_only_reaction": {"r²SCAN+rVV10": [-16.4, -13.4, -11.3], "rev-vdW-DF2": [-17.6, -14.3, -12.0], "optB88-vdW": [-13.0, -10.6, -8.9], "HSE06-D3(BJ)": [-15.7, -12.8, -10.8], "ωB97M-V": [-12.8, -10.5, -8.8], "spread": [4.8, 3.8, 3.2]}}, {"equation": "[C₄H₁₀O₃P]* + Ru(tmm)(CO)₃ → [C₄H₁₀O₃P]Ru(tmm)(CO)₂* + CO, where the inhibitor's group is in square brackets", "vibrations": "estimated", "over_its_transition_state_from_the_bound_molecule": {"log10_prefactor_per_second_at_250_C": 13.1, "log10_rate_constant_per_second": {"r²SCAN+rVV10": [-9.5, -5.2, -2.3], "rev-vdW-DF2": [-8.4, -4.3, -1.5], "optB88-vdW": [-8.9, -4.7, -1.8], "HSE06-D3(BJ)": [-9.9, -5.5, -2.5], "ωB97M-V": [-9.4, -5.1, -2.1], "spread": [1.5, 1.2, 1.0]}}, "log10_rate_per_site_per_second_if_it_were_the_only_reaction": {"r²SCAN+rVV10": [-17.0, -13.9, -11.7], "rev-vdW-DF2": [-16.9, -13.8, -11.6], "optB88-vdW": [-14.3, -11.7, -9.9], "HSE06-D3(BJ)": [-16.7, -13.6, -11.5], "ωB97M-V": [-16.3, -13.3, -11.2], "spread": [2.7, 2.2, 1.8]}}]}}, "run_times": ["annealing of the layer with the learned potential PET-MAD and D3(BJ) (125 atoms): 467 s on 16 vCPUs (AMD EPYC).", "search for the precursor's poses on the layer with the learned potential PET-MAD and D3(BJ) (142 atoms): 658 s on 16 vCPUs (Intel Xeon).", "search for the precursor's reaction in the layer with the learned potential PET-MAD and D3(BJ), 3 runs (142 atoms): 2,055 to 3,865 s each on 16 vCPUs (AMD EPYC, Intel Xeon).", "r²SCAN+rVV10 relaxation of a molecule in the DFT code, with the learned potential PET-MAD choosing the steps, 2 runs (2 to 17 atoms): 14 to 42 s each on 8 vCPUs (AMD EPYC).", "r²SCAN+rVV10 single point of a molecule in the DFT code, with a search for lower electronic states, 2 runs (2 to 17 atoms): 18 to 45 s each on 8 vCPUs (AMD EPYC).", "r²SCAN+rVV10 relaxation, with the learned potential PET-MAD choosing the steps, 10 runs (125 to 142 atoms): 25 to 246 s each on 16 vCPUs (AMD EPYC, Intel Xeon).", "anneals by molecular dynamics, and relaxations with a learned potential, and not DFT, 5 runs (142 atoms): 65 to 136 s each on one shared H100.", "r²SCAN+rVV10 single point, with a search for lower electronic states, 10 runs (125 to 142 atoms): 64 to 198 s each on 16 vCPUs (AMD EPYC, Intel Xeon).", "r²SCAN+rVV10 search for a saddle in the DFT code, with the learned potential PET-MAD choosing the steps, 4 runs (142 atoms): 170 to 477 s each on 16 vCPUs (AMD EPYC).", "rev-vdW-DF2 single point, with a search for lower electronic states (125 atoms): 55 s on 16 vCPUs (AMD EPYC).", "optB88-vdW single point, with a search for lower electronic states (125 atoms): 50 s on 16 vCPUs (AMD EPYC).", "HSE06-D3(BJ) single point, with a search for lower electronic states (125 atoms): 15 s on one H100.", "ωB97M-V single point, with a search for lower electronic states (125 atoms): 29 s on one H200.", "rev-vdW-DF2 single point of a molecule in the DFT code, with a search for lower electronic states, 2 runs (2 to 17 atoms): 12 to 36 s each on 8 vCPUs (AMD EPYC).", "optB88-vdW single point of a molecule in the DFT code, with a search for lower electronic states, 2 runs (2 to 17 atoms): 10 to 38 s each on 8 vCPUs (AMD EPYC).", "HSE06-D3(BJ) single point of a molecule in the DFT code, with a search for lower electronic states (17 atoms): 16 s on one H200.", "ωB97M-V single point of a molecule in the DFT code, with a search for lower electronic states (17 atoms): 24 s on one H200.", "HSE06-D3(BJ) single point of a molecule in the DFT code, with a search for lower electronic states (2 atoms): 11 s on 8 vCPUs (AMD EPYC).", "ωB97M-V single point of a molecule in the DFT code, with a search for lower electronic states (2 atoms): 28 s on 8 vCPUs (AMD EPYC).", "rev-vdW-DF2 single points on 9 structures in the DFT code, with a search for lower electronic states (142 atoms): 556 s on 16 vCPUs (AMD EPYC).", "optB88-vdW single points on 9 structures in the DFT code, with a search for lower electronic states (142 atoms): 597 s on 16 vCPUs (AMD EPYC).", "HSE06-D3(BJ) single points on 9 structures in the DFT code, with a search for lower electronic states (142 atoms): 114 s on one H200.", "ωB97M-V single points on 9 structures in the DFT code, with a search for lower electronic states (142 atoms): 307 s on one H200."]}